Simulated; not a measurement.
{"formula": "(AsCl4)(AsF6)", "space_group": "P4/n", "property": "electric field gradients and quadrupole couplings", "method": {"name": "r²SCAN+rVV10", "program": "dft", "known_error": "In our tests on 74 crystals, 83 quadrupole couplings of various elements lay typically 10% from the measured ones, and within 25% four times in five, though small ones can be far off."}, "notes": ["The gradients are for atoms at rest. Vzz is the tensor's principal value of largest size. A coupling is the size of eQVzz/h, for the isotope's tabulated quadrupole moment Q (Stone, IAEA, INDC(NDS)-0833, 2021). A site's number counts its element's sites in the structure's order.", "The remaining notes are on the crystal's structure and ground state.", "In a crystal of molecules, the gap in r²SCAN+rVV10 was typically 35 to 45% narrower than by G₀W₀ in our tests."], "structure": {"origin_choice": 2, "cell": {"a": 8.537, "c": 6.118}, "sites": [["As", "2a", 0.25, 0.75, 0], ["As", "2c", 0.25, 0.25, 0.3168], ["Cl", "8g", 0.059, 0.7063, 0.2001], ["F", "2c", 0.25, 0.25, 0.0354], ["F", "2c", 0.25, 0.25, 0.6024], ["F", "8g", 0.0593, 0.3233, 0.3193]], "relaxed_in": "r²SCAN+rVV10", "starting_structure": "a measured one from the Crystallography Open Database"}, "values": {"sites": {"As1": {"Vzz_1e21_V_per_m2": -0.67, "asymmetry": 0.0, "isotope": "75As", "quadrupole_coupling_size_MHz": 5.06, "highest_NQR_line_MHz": 2.53}, "As2": {"Vzz_1e21_V_per_m2": -0.66, "asymmetry": 0.0, "isotope": "75As", "quadrupole_coupling_size_MHz": 4.96, "highest_NQR_line_MHz": 2.48}, "Cl": {"Vzz_1e21_V_per_m2": 37.1, "asymmetry": 0.03, "Vzz_axis": "towards a neighbouring As", "isotope": "35Cl", "quadrupole_coupling_size_MHz": 73.3, "highest_NQR_line_MHz": 36.7}, "F1": {"Vzz_1e21_V_per_m2": 19.7, "asymmetry": 0.0}, "F2": {"Vzz_1e21_V_per_m2": 18.3, "asymmetry": 0.0}, "F3": {"Vzz_1e21_V_per_m2": 19.4, "asymmetry": 0.03}}}, "ground_state": {"method": "r²SCAN+rVV10", "program": "dft", "energy_above_hull_meV_per_atom": 0, "magnetic_order": "none"}, "notes_on_the_results": {"notes": ["Among the atoms of Cl, Vzz lies along 4 different directions.", "By Löwdin's projections, Cl's p orbital along the axis of Vzz holds 1.30 electrons, and the two across it 1.90 each on average. These counts move charge from anions to cations, so they compare only between sites with like neighbours, and to about 0.03 electron. In our tests such counts followed large changes of a gradient, but not always those of about 10%.", "The remaining notes are on the crystal's structure and ground state.", "Its volume ends 7% smaller than in the measured structure from which it began. The calculation leaves out thermal and zero-point expansion."]}, "run_times": {"this_property": ["r²SCAN+rVV10 single point with electric field gradients (24 atoms, 90 k-points): 9 s on 16 vCPUs (AMD EPYC).", "r²SCAN+rVV10 single point (24 atoms, 90 k-points): 12 s on 16 vCPUs (AMD EPYC).", "Together these used 5.6 vCPU-minutes."]}}